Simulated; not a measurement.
{"formula": "TiAuIn", "space_group": "F-43m", "property": "Mössbauer parameters", "of": {"nucleus": "197Au"}, "method": {"name": "r²SCAN", "program": "dft", "known_error": "In our tests on ten salts, and no alloy, its splittings missed the measured ones by 0.4 mm/s on average, and by as much where they were small."}, "notes": ["The parameters are for atoms at rest. They are calculated with harder PAW data than usual. Velocities are for the γ ray of 77.3 keV.", "The line was fitted to shifts from −1.47 to +2.45 mm/s, so one outside that range may be further off.", "The values leave out spin–orbit coupling.", "The remaining notes are on the crystal's structure and ground state.", "In an intermetallic compound, boride, carbide or silicide of a transition metal, the gap in r²SCAN can be too wide as well as too narrow."], "caution": "The crystal's structure or ground state is in some doubt; see the notes after the results.", "structure": {"cell": {"a": 6.29}, "sites": [["Ti", "4a", 0, 0, 0], ["Au", "4c", 0.25, 0.25, 0.25], ["In", "4b", 0.5, 0.5, 0.5]], "relaxed_in": "r²SCAN", "starting_structure": "a calculated one from the Alexandria database"}, "values": {"sites": {"Au": {"isomer_shift_mm_per_s": null, "quadrupole_splitting_mm_per_s": 0}}}, "ground_state": {"method": "r²SCAN", "program": "dft", "energy_above_hull_meV_per_atom": 4, "magnetic_order": "none"}, "notes_on_the_results": {"notes": ["At Au the isomer shift comes out as +5.58 mm/s.", "By Löwdin's projections, Au's d orbitals hold 9.48 electrons. These counts move charge from anions to cations, so they compare only between sites with like neighbours, and to about 0.03 electron.", "The isomer shift is against a source in Pt, from the density at the nucleus by a straight line that is fitted to the measured shifts of 12 sites. It misses those by nearly a fifth of their range, so the shift isn't given as a value.", "The remaining notes are on the crystal's structure and ground state.", "Learned potentials relaxed some other structures of this formula and put them higher, and DFT didn't calculate them, so one may still be lower."]}, "run_times": {"this_property": ["r²SCAN single point with electric field gradients (3 atoms, 9×9×9 k-mesh, 800 eV cutoff): 8 s on 4 vCPUs (AMD EPYC).", "r²SCAN single point (3 atoms, 9×9×9 k-mesh): 5 s on 4 vCPUs (AMD EPYC).", "Together these used 52 vCPU-seconds."]}}